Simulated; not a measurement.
{"step": "Ir(EtCp)(cod)* + O* → Ir(cod)* + cyclo[C(CH2CH3)(O)CHCHCHCH]*", "abbreviations": {"EtCp": "ethylcyclopentadienyl, C7H9", "cod": "1,5-cyclooctadiene, C8H12"}, "face": "Ir(100)", "about": "Part of a network of reactions for the thermal atomic layer deposition of Ir on itself. The slab was cut from the crystal at rev-vdW-DF2's lattice (a = 3.859 Å), and is 7.7 Å thick, with its lowest 60% of atoms held. In rev-vdW-DF2 its surface energy is 22% above that of the lowest face that was tried, (111). In rev-vdW-DF2's tests of this slab with Cl, CO and an adatom, a finer k-mesh than the energies' moved an energy of adsorption by up to 0.009 eV (0.5%), a wider cell (where the site was the same) by 0.02 eV (0.9%), and more held layers by 0.06 eV (3.3%), where the percentages are of those energies' mean size. This face is as it was cut. A real clean Ir(100) takes on a denser, nearly hexagonal top layer, which many adsorbates undo, and which wasn't calculated.", "method": "Plane-wave PAW DFT in our DFT code. rev-vdW-DF2 made the structures and vibrations, from starts that learned potentials proposed, and r²SCAN+rVV10, optB88-vdW and RPBE are single points on those structures. optB88-vdW is close kin to rev-vdW-DF2, so their agreement shows little, and RPBE has no dispersion, so it binds large fragments too weakly. A star marks what is adsorbed. Each fragment is alone in its cell on a clean face, where a film that grows is crowded and rough. Energies are electronic, with no zero-point energy unless they say so. The slab is Ir125, with its lowest 75 atoms held, in a cell of 1.86 nm² by 30 Å, with a dipole correction. Its k-mesh is 2×2 shifted for structures and 3×3 shifted for energies, which are extrapolated from a Gaussian smearing of 0.2 eV. Each energy had a search for lower electronic states. rev-vdW-DF2's also tested for a magnet, and the other methods have spin only where it found one. Wavenumbers are with the slab held still, so by the reduced mass the stretch of a bond to one of its atoms is too low, by up to about half where that atom is much the lighter. Reactants and products are each at their lowest found, and apart, from runs that aren't among those timed here. For a metal complex that any cycle doses, a whole silane, H2, O2, O3 and N2O, that is only among the forms in which it lands from the gas. Atoms count as bonded within 1.22 times the sum of their covalent radii plus 0.1 Å, and hollows of different stacking aren't told apart.", "search": "The learned potential PET-MAD began 64 scans, and refined the lowest. Another learned potential climbed from 32 copies of the lowest tops. DFT tried 4 of the lowest paths, and a lower one may exist. Moves between sites and conformers are taken to be faster than the step. One calculator jumped between all these structures, which is the likely cause of any warning on its trajectory's energy.", "known_errors": ["Against 15 barriers of small molecules on Ru, Rh, Ir and NiAl, derived from measurements (three are those of functionals that match molecular beams, one of them RPBE), the mean absolute error was 0.41 eV (46% of the mean size) in rev-vdW-DF2, 0.50 (55%) in r²SCAN+rVV10, 0.35 (39%) in optB88-vdW and 0.16 (18%) in RPBE. On average rev-vdW-DF2 put the 7 from the gas 0.56 eV (77%) too low, the 5 splittings on the surface 0.29 eV (31%) too low and the 3 recombinations 0.28 eV (22%) too high. In rev-vdW-DF2, 29 differences between them of over 0.2 eV (0.87 on average) were 58% off, and 86% had the right sign. So rev-vdW-DF2 missed our pass mark (0.2 eV and 25%, with differences under 50% off and 85% right in sign). RPBE met it. Trends between faces are barely tested. No measured case had a halogen, a precursor or a large ligand, or was on Mo or a silicide.", "In all 26 whole reactions that were checked against tabulated enthalpies (of metal halides, carbonyls and RuO₄), all four methods put the way from the gaseous precursor to the film too far uphill, by a mean 1.6 to 1.9 eV a molecule (47% to 57% of the mean size). Their spread doesn't show this error, and how it's shared among the steps is unknown.", "A random 162 steps were searched again on PET-MAD alone, about three times as hard and from another seed. In rev-vdW-DF2 its top was over 0.1 eV lower (about 14% of a typical barrier) in 24, and that much higher in 11. Only 10 of the lower ones were converged saddles that lead to the products, and those were at most 0.5 eV lower.", "As a test of the program alone, VASP made r²SCAN+rVV10 single points on the same structures for 1099 steps of smaller fragments without spin. Its barriers differed from our DFT code's by a mean 0.004 eV (0.6% of their mean size), and by at most 0.03."], "outcome": "On the lowest proposed path DFT couldn't converge this step's saddle, so the barrier is only an estimate, which may be too high or too low. The top is no stationary point: DFT relaxed it with its reacting coordinates held where PET-MAD's path was highest, and with springs on any other bond within the adsorbate that was about to part. Its distances from the slab were held too, as a first relaxation slid away from that point or was otherwise unsound. ", "reaction_energy_eV": {"rev-vdW-DF2": -3.28, "r²SCAN+rVV10": -3.58, "optB88-vdW": -3.21, "RPBE": -2.67, "range": "0.91 eV, 29% of their mean size (0.37 eV without RPBE)", "signs": "agree"}, "in_rev-vdW-DF2": {"apart": {"Ir(EtCp)(cod)*": "C to 1 Ir (×3)", "O*": "O to 2 Ir", "Ir(cod)*": "Ir to 4 Ir", "cyclo[C(CH2CH3)(O)CHCHCHCH]*": "O to 2 Ir; C to 1 Ir (×4)"}, "at_the_top": {"bonds_to_the_slab_Å": {"C9–Ir(s)": [2.25], "C10–Ir(s)": [2.16], "C12–Ir(s)": [2.14], "C14–Ir(s)": [2.26], "O38–Ir(s)": [1.92, 1.94]}, "own_bonds_Å": {"C2–C6": 1.53, "C6–C9": 1.54, "C9–C10": 1.53, "Ir1–C12": 2.34, "C10–C12": 1.52, "Ir1–C14": 2.35, "C12–C14": 1.52, "Ir1–C16": 2.4, "C9–C16": 1.46, "C14–C16": 1.45, "Ir1–C18": 2.11, "Ir1–C20": 2.1, "C18–C20": 1.44, "C20–C22": 1.51, "C22–C25": 1.54, "Ir1–C28": 2.1, "C25–C28": 1.53, "Ir1–C30": 2.1, "C28–C30": 1.44, "C30–C32": 1.52, "C18–C35": 1.52, "C32–C35": 1.54}, "bader_charge_e": -0.56, "bader_charges_e": {"Ir1": 0.52, "C2": 0.01, "C6": 0.05, "C9": -0.1, "C10": -0.18, "C12": -0.2, "C14": -0.19, "C16": -0.11, "C18": -0.06, "C20": -0.07, "C22": 0.05, "C25": 0.05, "C28": -0.09, "C30": -0.08, "C32": 0.06, "C35": 0.05, "O38": -0.79}, "work_function_eV": {"clean": 5.81, "with_it": 4.17}, "d_band_centre_of_the_bonded_atoms_when_clean_eV": -2.03, "largest_move_of_a_slab_atom_Å": 0.15, "wavenumbers_cm-1": "34i 24 32 39 58 67 76 104 118 137 160 166 176 195 228 237 249 256 269 322 358 382 398 407 415 432 484 486 502 517 524 565 580 597 678 683 709 730 758 762 777 795 817 820 824 842 862 866 869 891 907 918 947 963 965 992 992 996 1001 1028 1051 1059 1072 1090 1142 1143 1153 1165 1183 1191 1192 1216 1222 1242 1273 1281 1285 1311 1313 1315 1327 1342 1349 1354 1397 1413 1416 1429 1430 1433 1435 1443 1468 2850 2879 2895 2910 2910 2921 2933 2953 2961 2966 2968 2968 2984 2988 2994 2999 3007 3010 3014 3051 3124"}}, "notes": ["Ir(EtCp)(cod)* is taken as it lands from the gas, with no full bond from its Ir to the slab. A form with one may be much lower, and may be the one in which it lands on another face.", "Whatever has over nine atoms other than H is in a wider cell than the rest. Each energy is taken against its own cell's clean slab."], "run_times": ["a search for a fragment's poses with the learned potential PET-MAD (162 atoms): 2,033 s on 16 vCPUs (AMD EPYC).", "a search for a step's saddles with the learned potential PET-MAD (163 atoms): 7,212 s on 16 vCPUs (AMD EPYC).", "rev-vdW-DF2 search for a saddle and its ends in our DFT code, with the learned potential PET-MAD choosing the steps (163 atoms): 15,842 s on 16 vCPUs (AMD EPYC).", "rev-vdW-DF2 relaxation of a slab in our DFT code (125 atoms): 186 s on 16 vCPUs (Intel Xeon).", "a run of our DFT code that needed more memory, 2 runs (125 to 163 atoms): 231 to 256 s each on 16 vCPUs (AMD EPYC).", "rev-vdW-DF2 single point on a slab in our DFT code, with a search for lower electronic states, 2 runs (125 to 163 atoms): 591 to 959 s each on 32 vCPUs (AMD EPYC).", "r²SCAN+rVV10 single point on a slab in our DFT code, with a search for lower electronic states, 2 runs (125 to 163 atoms): 732 to 1,051 s each on 16 vCPUs (AMD EPYC, Intel Xeon).", "optB88-vdW single point on a slab in our DFT code, with a search for lower electronic states, 2 runs (125 to 163 atoms): 213 to 215 s each on 16 vCPUs (AMD EPYC).", "RPBE single point on a slab in our DFT code, with a search for lower electronic states, 2 runs (125 to 163 atoms): 152 to 178 s each on 16 vCPUs (AMD EPYC).", "rev-vdW-DF2 single point on a slab in our DFT code, with a search for lower electronic states (125 atoms): 294 s on 16 vCPUs (Intel Xeon).", "searches for saddles and their ends with a learned potential, and not DFT (163 atoms): 50 s on one shared H100.", "rev-vdW-DF2 relaxation of a held top in our DFT code, with the learned potential PET-MAD choosing the steps (163 atoms): 266 s on 16 vCPUs (Intel Xeon).", "rev-vdW-DF2 force constants of an adsorbate by finite differences in our DFT code, 7 runs (163 atoms): 1,595 to 3,582 s each on 16 vCPUs (AMD EPYC, Intel Xeon)."]}